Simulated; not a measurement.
{"formula": "Pt2O3F2", "space_group": "P-1", "property": "band gap", "method": {"name": "HSE06, without phonons or spin–orbit coupling", "program": "dft", "known_error": "We have no test on such crystals, and in our tests on nine compounds of Pd, Pt or Ir without moments, none an oxide, fluoride or chloride, HSE06 missed the measured gap by 0.3 eV on average, either way."}, "notes": ["HSE06 with spin–orbit coupling isn't set up here for magnets.", "Spin–orbit coupling, which is left out, may change this gap.", "Coordinates of k are in the reciprocal axes of the conventional cell.", "The remaining notes are on the crystal's structure and ground state.", "Without a U, r²SCAN can turn an insulating oxide or halide with moments into a metal.", "r²SCAN can give a metal moments that are too large, or that the real one lacks, and can choose the wrong order."], "caution": "Some of these results are doubtful; see the notes after them.", "values": {"band_gap_eV": 0.95, "gap_type": "indirect", "valence_top_at": "zone-boundary point k = (0.5, −0.5, 0)", "conduction_bottom_at": "zone-boundary point k = (0.5, 0.5, 0.5)", "least_direct_gap_eV": 0.97, "least_direct_gap_at": "zone-boundary point k = (0.5, 0.5, 0.5)", "band_gap_with_spin_orbit_eV": null}, "structure": {"cell": {"a": 4.627, "b": 5.489, "c": 6.726, "alpha": 79.12, "beta": 70.67, "gamma": 89.03}, "sites": [["Pt", "2i", 0.091, 0.2189, 0.3027], ["Pt", "2i", 0.3935, 0.3028, 0.7019], ["O", "2i", 0.0004, 0.5542, 0.1948], ["O", "2i", 0.1938, 0.8607, 0.3996], ["O", "2i", 0.4084, 0.3565, 0.3987], ["F", "2i", 0.189, 0.9527, 0.8068], ["F", "2i", 0.4188, 0.2537, 0.0019]], "relaxed_in": "r²SCAN", "starting_structure": "a calculated one from the Open Quantum Materials Database"}, "ground_state": {"method": "r²SCAN", "program": "dft", "energy_above_hull_meV_per_atom": 79, "band_gap_eV": 0.0, "band_gap_with_spin_orbit_eV": 0.0, "magnetic_order": "ferromagnetic", "kind_of_order_is_decided_in_this_method": false}, "notes_on_the_results": {"notes": ["HSE06 loses the moments that r²SCAN has, so its result is for a state without any.", "The structure was relaxed as a metal's, since r²SCAN leaves it no gap.", "The remaining notes are on the crystal's structure and ground state.", "The magnetic order is undecided, since the lowest states are too close to rank with confidence.", "Spin–orbit coupling takes the ground state's density of states at the Fermi level from 0.30 to 0.16 per eV per atom.", "The moments vanish in a run with spin–orbit coupling, so the magnetic order that is given may exist only without it."]}, "run_times": {"this_property": ["HSE06 single point with band energies, 2 runs (14 atoms, 96 k-points, spin-polarised): 64 s (bands at 7 k-points) and 67 s (bands at 5 k-points) on 16 vCPUs (AMD EPYC).", "PBEsol+U single point (14 atoms, 16 k-points, spin-polarised): 6 s on 4 vCPUs (AMD EPYC).", "HSE06 single point (14 atoms, 96 k-points, spin-polarised): 51 s on 16 vCPUs (AMD EPYC).", "Together these used 49 vCPU-minutes."]}}